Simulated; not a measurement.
{"formula": "Ca3GeSe4", "space_group": "Pmm2", "property": "lattice thermal conductivity", "of": {"temperature_K": 300}, "method": {"name": "the phonons' Boltzmann equation with three-phonon, four-phonon and isotope scattering, and wave-like tunnelling between branches, on forces from r²SCAN+rVV10", "program": "The DFT code, phono3py 4.13 and FourPhonon 1.3, with our own scripts for the force constants", "known_error": "In our test of r²SCAN near 300 K on 7 crystals with such strongly damped phonons, it was typically a factor of 1.4 from the measured value, and mostly too low."}, "notes": ["The crystal is taken as perfectly ordered, and any mixing of its elements on one kind of site, as in a solid solution, would usually lower the conductivity, and greatly if their masses differ widely.", "The conductivity is a mean over directions, for the perfect lattice as it is at 0 K, whether or not that survives to this temperature.", "The force constants were fitted to the forces in 178 randomly displaced supercells, with Born charges found by perturbation theory with r²SCAN.", "The strongest bonds set the cubic forces' share, which says little of a loosely held atom.", "The carriers' medians are weighted by the heat that each mode carries, and that of the free path needn't be the product of the other two. These medians follow whichever modes still carry the heat, so more scattering can raise them.", "Branches are counted from the lowest at each wavevector.", "The phonons' mesh has 1,275 wavevectors, and a listed mode's share of the heat is that of all its equivalent wavevectors together. The modes nearest Γ also stand for the longer waves that the mesh misses, so their shares, and those of the lowest frequencies, depend on the mesh. The four-phonon rates are sampled at random, so the lifetime and share of a mode that is scattered mostly that way can be far off.", "Tunnelling between branches is in the conductivity, and is left out of the shares of the heat and of the medians.", "An element's sites are numbered in the order in which the structure lists them.", "Wavevectors q are in the reciprocal axes of the conventional cell.", "The remaining notes are on the crystal's structure and ground state.", "The gap in r²SCAN+rVV10 is typically 20 to 30% too narrow, by our tests."], "caution": "Some of these results are doubtful; see the notes after them.", "values": {"conductivity_W_per_m_K": 2.6, "conductivity_by_axis_W_per_m_K": {"a": 3.4, "b": 1.8, "c": 2.7}, "isotopically_pure_conductivity_W_per_m_K": 2.7, "conductivity_in_100_nm_grains_W_per_m_K": 2.2, "conductivity_by_axis_within_one_100_nm_grain_W_per_m_K": {"a": 2.9, "b": 1.5, "c": 2.3}, "frequency_below_which_heat_is_carried_in_100_nm_grains_cm-1": {"50%": 93, "90%": 187}, "percent_of_heat_by_the_lowest_three_branches_in_100_nm_grains": 28, "lattice_thermal_diffusivity_mm2_per_s": 1.7, "isochoric_heat_capacity_MJ_per_m3_K": 1.57, "heat_carriers": {"median_free_path_nm": 7.4, "median_speed_km_per_s": 2.1, "median_lifetime_ps": 3.7, "percent_of_heat_capacity_that_carries_half_the_heat": 5.4}, "frequency_below_which_heat_is_carried_cm-1": {"50%": 88, "90%": 179}, "percent_of_heat_by_frequency_cm-1": {"0 to 25": 15, "25 to 50": 16, "50 to 75": 8, "75 to 100": 25, "100 to 125": 13, "125 to 150": 9, "150 to 175": 3, "175 to 200": 5, "200 to 225": 3, "over 225": 3}, "percent_of_heat_by_branch": {"1": 14, "2": 12, "3": 10, "4": 5, "5": 10, "6": 7, "7 to 24": 42}, "modes_that_carry_the_most_heat": [{"branch": 3, "at": "q = (0, 0, 1/15)", "equivalent_wavevectors": 2, "frequency_cm-1": 24, "speed_km_per_s": 4.3, "lifetime_ps": 38, "percent_of_heat": 1.9}, {"branch": 2, "at": "q = (0, 1/5, 0)", "equivalent_wavevectors": 2, "frequency_cm-1": 13, "speed_km_per_s": 2.3, "lifetime_ps": 100, "percent_of_heat": 1.6}, {"branch": 1, "at": "q = (0, 0, 1/15)", "equivalent_wavevectors": 2, "frequency_cm-1": 12, "speed_km_per_s": 2.3, "lifetime_ps": 110, "percent_of_heat": 1.5}, {"branch": 1, "at": "q = (1/17, 0, 0)", "equivalent_wavevectors": 2, "frequency_cm-1": 11, "speed_km_per_s": 2.3, "lifetime_ps": 120, "percent_of_heat": 1.5}, {"branch": 1, "at": "q = (0, 1/5, 0)", "equivalent_wavevectors": 2, "frequency_cm-1": 13, "speed_km_per_s": 2.2, "lifetime_ps": 100, "percent_of_heat": 1.4}, {"branch": 2, "at": "q = (1/17, 0, 1/15)", "equivalent_wavevectors": 4, "frequency_cm-1": 16, "speed_km_per_s": 2.3, "lifetime_ps": 60, "percent_of_heat": 1.3}, {"branch": 3, "at": "q = (1/17, 0, 0)", "equivalent_wavevectors": 2, "frequency_cm-1": 23, "speed_km_per_s": 4.7, "lifetime_ps": 25, "percent_of_heat": 1.2}, {"branch": 1, "at": "q = (1/17, 1/5, 1/15)", "equivalent_wavevectors": 8, "frequency_cm-1": 21, "speed_km_per_s": 2.2, "lifetime_ps": 24, "percent_of_heat": 0.9}], "heat_capacity_weighted_anharmonic_linewidth_percent_of_frequency": 6.9, "that_linewidth_without_four_phonon_scattering_percent": 4.4, "cubic_forces_at_classical_thermal_displacements_percent_of_harmonic": 21, "four_phonon_percent_of_heat_carrying_phonons_scattering": 16, "tunnelling_percent_of_conductivity": 11}, "structure": {"cell": {"a": 4.109, "b": 11.747, "c": 4.18}, "sites": [["Ca", "1a", 0, 0, 0], ["Ca", "2h", 0.5, 0.2519, 0.4945], ["Ge", "1b", 0, 0.5, 0.0365], ["Se", "1c", 0.5, 0, 0.4998], ["Se", "1d", 0.5, 0.5, 0.4382], ["Se", "2g", 0, 0.2538, 0.9961]], "relaxed_in": "r²SCAN+rVV10", "starting_structure": "a calculated one from the Open Quantum Materials Database"}, "ground_state": {"method": "r²SCAN+rVV10", "program": "dft", "energy_above_hull_meV_per_atom": 36, "magnetic_order": "none"}, "notes_on_the_results": {"notes": ["The conductivity would be 26% higher without four-phonon scattering, and 1% lower in the relaxation-time approximation.", "Our own correction for the longest sound waves, which phono3py's mesh samples poorly, gives 6% of the conductivity.", "The grains' walls are taken to scatter every phonon. The conductivity in grains includes 0.28 W/(m K) of tunnelling, which was calculated again with the walls' scattering added to the modes' widths. The values by axis within one grain include tunnelling.", "Tunnelling isn't calculated again for the mean values without four-phonon scattering and with one isotope of each element, but is held at 0.28 W/(m K).", "By the fitted force constants, the lowest optical mode at Γ is 53 cm⁻¹, moving the atoms mostly along a, with 83% of its kinetic energy on Se (63% on Se2 and 17% on Se1) and 10% on Ca; and the lowest mode of the waves that double the cell, at q = (0, 1/2, 0), is 29 cm⁻¹, moving the atoms mostly along c, with 66% of its kinetic energy on Se (38% on Se3 and 28% on Se1) and 34% on Ca (19% on Ca2 and 14% on Ca1). Under 40 cm⁻¹ the fit can be off by tens of cm⁻¹, and can hide a weak instability. A mode can be low because its atoms are heavy, so these shares needn't show which atom is held most loosely.", "At 300 K its phonons are strongly damped. Heat then also shifts their frequencies, which is left out, and can change the value by a third or more.", "A separate calculation of its harmonic spectrum, by frozen waves, found no imaginary mode at its own wavevectors.", "The remaining notes are on the crystal's structure and ground state.", "The crystal's relaxation began in space group Pm with 8 atoms in the primitive cell, and ended within 0.03 Å of the higher symmetry of space group Pmm2."]}, "run_times": {"this_property": ["Drawing of randomly displaced supercells: 1 s on 4 vCPUs (Intel Xeon).", "r²SCAN+rVV10 single point, 180 runs: from 7 s (24 atoms, 24 k-points) to 50 s (40 atoms, 24 k-points) on 16 vCPUs, summing to 55 min.", "r²SCAN+rVV10 single point, 2 runs (24 atoms, 12 k-points): 23 to 24 s each on 4 vCPUs (AMD EPYC).", "r²SCAN DFPT permittivity and Born charges with their ground state (8 atoms, 120 k-points, 200-point k-mesh for the density and further k-points of its own for the field's response): 50 s on 16 vCPUs (AMD EPYC).", "phono3py and FourPhonon, phonon Boltzmann transport with three-phonon scattering and randomly sampled four-phonon processes, after a fit of force constants to given forces (8 atoms, 1,275 three-phonon q-points): 7.2 min on 16 vCPUs (AMD EPYC).", "Together these used 17 vCPU-hours."]}}